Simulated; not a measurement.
{"formula": "Cs2HgZrSe4", "space_group": "Fddd", "property": "electric field gradients and quadrupole couplings", "method": {"name": "r²SCAN+rVV10", "program": "dft", "known_error": "These runs use's own PAW data, which differ from the ground state's."}, "notes": ["The gradients are for atoms at rest. Vzz is the tensor's principal value of largest size. A coupling is the size of eQVzz/h, for the isotope's tabulated quadrupole moment Q (Stone, IAEA, INDC(NDS)-0833, 2021).", "Spin–orbit coupling is left out, which can move the gradients at and beside Hg. In our tests it moved some heavy elements' by next to nothing, and Bi's in Bi₂Se₃ by over half.", "We haven't compared a gradient at Hg with measurement, so the known error doesn't cover it.", "The remaining notes are on the crystal's structure and ground state.", "The gap in r²SCAN+rVV10 is typically 20 to 30% too narrow, by our tests."], "values": {"sites": {"Cs": {"Vzz_1e21_V_per_m2": 3.83, "asymmetry": 0.18, "isotope": "133Cs", "quadrupole_coupling_size_MHz": 0.318, "highest_NQR_line_MHz": 0.068}, "Hg": {"Vzz_1e21_V_per_m2": -14.2, "asymmetry": 0.06, "Vzz_axis": "along a", "isotope": "201Hg", "quadrupole_coupling_size_MHz": 133, "highest_NQR_line_MHz": 66.7}, "Zr": {"Vzz_1e21_V_per_m2": -2.08, "asymmetry": 0.4, "isotope": "91Zr", "quadrupole_coupling_size_MHz": 8.83, "highest_NQR_line_MHz": 2.57}, "Se": {"Vzz_1e21_V_per_m2": 22.4, "asymmetry": 0.06}}}, "structure": {"origin_choice": 2, "cell": {"a": 6.289, "b": 14.497, "c": 25.484}, "sites": [["Cs", "16g", 0.125, 0.125, 0.4448], ["Hg", "8a", 0.125, 0.125, 0.125], ["Zr", "8b", 0.125, 0.125, 0.625], ["Se", "32h", 0.1068, 0.2722, 0.9319]], "relaxed_in": "r²SCAN+rVV10", "starting_structure": "a calculated one from the Alexandria database"}, "ground_state": {"method": "r²SCAN+rVV10", "program": "dft", "energy_above_hull_meV_per_atom": 37, "magnetic_order": "none"}, "run_times": {"this_property": ["r²SCAN+rVV10 single point with electric field gradients (16 atoms, 80 k-points): 72 s on 4 vCPUs (Intel Xeon)."]}}